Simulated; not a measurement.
{"formula": "SnSe2", "space_group": "P-3m1", "property": "relaxed structure and ground state", "method": {"name": "r²SCAN+rVV10", "program": "dft", "spin_orbit_shift_from": {"band gap": "r²SCAN+rVV10+SOC", "formation energy": "r²SCAN+rVV10+SOC"}, "in_general": "The crystal is relaxed with density functional theory in a plane-wave PAW code, using r²SCAN+rVV10, with spin. That is r²SCAN, a meta-GGA functional, with the nonlocal rVV10 term for dispersion forces. DFT starts from a learned potential's guess (PET-MAD or PET-OMat) where that lies near the starting structure, and from the starting structure too where the guess goes far. A few collinear magnetic orders are tried wherever a moment survives, and the relaxation keeps the starting symmetry unless such an order lowers it. All this is at 0 K, for perfectly ordered crystals, without zero-point energy, spin–orbit coupling or a Hubbard U."}, "structure": {"cell": {"a": 3.825, "c": 6.232}, "sites": [["Sn", "1a", 0, 0, 0], ["Se", "2d", "1/3", "2/3", 0.2529]], "relaxed_in": "r²SCAN+rVV10", "starting_structure": "a measured one from the Crystallography Open Database", "before_relaxation": {"space_group": "P-3m1", "cell": {"a": 3.811, "c": 6.136}, "sites": [["Sn", "1a", 0, 0, 0], ["Se", "2d", "1/3", "2/3", 0.249]]}}, "values": {"volume_Å3_per_atom": 26.33, "density_g_per_cm3": 5.82, "formation_energy_eV_per_atom": -0.444, "cohesive_energy_eV_per_atom": 3.4, "band_gap_eV": 0.9, "least_direct_gap_eV": 1.45, "formation_energy_with_spin_orbit_eV_per_atom": -0.439, "band_gap_with_spin_orbit_eV": 0.87, "magnetic_order": "none"}, "measured": ["Measured at an unlisted temperature: a = 3.811 Å and c = 6.136 Å (Liu and Chang, Journal of Alloys and Compounds, 1992; COD 1548807). The relaxed volume is 2.3% larger. In the measured cell, the relaxed fractional coordinates put every atom within 0.03 Å of its measured place."], "notes_on_the_results": {"notes": ["Relaxed SnSe₂: space group P-3m1, 3 atoms in the primitive cell, 26.33 Å³ per atom, 5.82 g/cm³", "Neighbours: Sn has 6 Se at 2.71 Å [SnSe₆ octahedron]. Se has 3 Sn at 2.71 Å. The shortest Sn–Sn distance is 3.83 Å.", "The strongest bonds, judged by their lengths, form layers, and the shortest contact between those is Se–Se at 3.79 Å.", "Formation energy: −0.444 eV per atom, from grey Sn (space group Fd-3m) and trigonal Se (space group P3_121).", "Magnetism: no moments survive from a start with parallel spins.", "Band gap (r²SCAN+rVV10): 0.90 eV, indirect, from a point near k = (0.08, 0.08, 0) to a point near k = (0, 0.47, 0.35). The least direct gap is 1.45 eV, at a point near k = (0, 0.44, 0.3). Here k is in the reciprocal axes of the conventional cell.", "Band gap in r²SCAN+rVV10, with spin–orbit coupling: 0.87 eV, against 0.90 eV without it. With it the least direct gap is 1.43 eV.", "In r²SCAN+rVV10 the coupling raises the formation energy by 0.005 eV per atom, to −0.439."]}, "run_times": {"this_calculation": ["r²SCAN+rVV10 single point, 2 runs (3 atoms): 3 s (196 k-points) and 4 s (144 k-points, spin-polarised) on 4 vCPUs.", "r²SCAN+rVV10 relaxation, 2 runs (3 atoms): 6 s (144 k-points, 6 steps) and 9 s (576 k-points, 4 steps) on 4 vCPUs.", "r²SCAN+rVV10 single point with band energies, 3 runs (3 atoms, 320 k-points): from 4 s (bands at 36 k-points) to 5 s (bands at 62 k-points) on 4 vCPUs, summing to 14 s.", "r²SCAN+rVV10+SOC single point with band energies (3 atoms, 196 k-points, bands at 13 k-points): 6 s on 4 vCPUs (Intel Xeon 6975P-C).", "Together these used 2.8 vCPU-minutes."]}}